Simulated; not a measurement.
{"material": "amorphous Hf₅₉Zr₄₁ oxynitride with 27% N", "nominal_atomic_percent": {"Hf": 21.36, "N": 17.22, "O": 46.57, "Zr": 14.84}, "how_its_cells_were_made": "The learned potential PET-MAD-S 1.6 cooled 6 melts of about 102 atoms (starting temperature 4100 to 4500 K) at 90 to 300 K/ps, with its pressure corrected to DFT's, to 45% of their starting temperature, and then to 300 K in a few ps. VASP, in r²SCAN+rVV10 without spin, then relaxed each glass's atoms and volume at 0 K. Springs kept the hot anions from pairing. So fast a quench leaves more disorder than a real glass has, and the composition may really crystallise or unmix.", "cell": "Number 6 of 6. One cell's values scatter about the glass's.", "atoms_in_the_cell": {"Hf": 22, "N": 18, "O": 47, "Zr": 15}, "structure": {"method": "A learned potential's quench, last relaxed in r²SCAN+rVV10 by our DFT code.", "cubic_cell_side_angstrom": 10.774, "positions_angstrom": {"Hf": [[3.94, 3.27, 7.18], [1.13, 2.6, 9.14], [2.4, 7.1, 5.19], [1.15, 3.94, 5.82], [10.61, 9.58, 3.41], [10.27, 6.9, 5.62], [5.67, 4.42, 9.53], [10.26, 10.18, 0.14], [7.27, 10.08, 1.55], [2.55, 9.95, 8.5], [8.96, 1.85, 2.41], [5.47, 1.48, 4.06], [0.09, 7.8, 8.7], [5.71, 6.55, 6.81], [4.34, 1.51, 10.63], [2.95, 9.9, 2.5], [7.66, 8.75, 8.2], [7.29, 4.02, 5.27], [6.53, 1.14, 7.55], [2.9, 6.17, 8.33], [7.39, 7.16, 4.33], [3.28, 4.55, 1.05]], "N": [[4.66, 5.05, 7.86], [1.24, 6.37, 9.64], [5.89, 5.79, 4.84], [0.51, 2.89, 4.14], [6.69, 8.3, 6.03], [5.01, 3.38, 0.47], [7.56, 8.89, 10.24], [3.21, 10.35, 6.59], [0.73, 5.72, 4.52], [4.53, 5.54, 2.35], [2.97, 5.06, 5.64], [1.07, 9.12, 10.05], [3.66, 8.27, 3.98], [10.46, 3.23, 1.62], [10.25, 3.82, 9.43], [5.12, 2.34, 8.63], [3.86, 8.58, 1.13], [6.12, 0.33, 5.56]], "O": [[0.01, 0.52, 1.81], [3.02, 0.85, 1.39], [3.08, 3.32, 2.8], [6.3, 8.25, 1.2], [0.45, 1.98, 7.2], [5.19, 3.05, 5.59], [2.62, 2.31, 5.88], [7.38, 5.23, 6.96], [1.26, 7.2, 7.09], [8.55, 3.35, 3.76], [10.32, 4.92, 6.77], [9.62, 5.89, 1.64], [7.62, 3.87, 9.2], [10.58, 1.11, 9.72], [6.2, 7.33, 8.66], [1.5, 0.11, 3.77], [1.22, 8.83, 2.02], [9.57, 9.52, 8.91], [9.41, 6.5, 9.84], [3.88, 7.49, 6.64], [1.94, 3.25, 0.13], [7.66, 2.46, 6.38], [8.83, 10.73, 3.3], [10.11, 0.0, 5.53], [7.83, 3.1, 1.13], [6.68, 9.0, 3.46], [4.16, 0.08, 3.84], [1.69, 5.84, 1.41], [2.74, 1.0, 9.32], [8.77, 5.7, 4.7], [3.8, 5.7, 10.2], [2.14, 4.02, 8.01], [5.57, 0.01, 0.3], [3.44, 8.2, 9.19], [6.74, 5.66, 0.06], [8.18, 1.29, 8.72], [0.81, 8.38, 4.82], [6.76, 1.01, 2.66], [0.85, 10.11, 7.5], [9.23, 8.91, 1.54], [9.13, 8.33, 4.5], [5.85, 10.04, 8.4], [7.15, 6.37, 2.47], [8.53, 0.69, 0.63], [9.2, 7.33, 7.43], [8.09, 10.37, 7.02], [6.03, 3.43, 3.45]], "Zr": [[8.8, 2.5, 10.18], [0.1, 5.11, 0.23], [4.97, 7.49, 2.57], [8.97, 5.14, 8.24], [6.47, 4.47, 1.75], [4.68, 9.46, 5.54], [10.18, 4.61, 3.32], [8.1, 7.15, 0.66], [5.42, 8.78, 10.13], [1.36, 2.14, 2.41], [4.26, 4.5, 4.17], [9.85, 0.43, 7.63], [1.53, 0.59, 5.79], [7.89, 10.07, 5.04], [2.15, 7.68, 0.37]]}}, "density": {"method": "The volume that VASP's r²SCAN+rVV10 gave after the learned potential's quench.", "known_error": "It was 4% from the measured density (root mean square) in 45 oxide glasses and dense films.", "g_per_cm3": 8.36}, "thermal_conductivity": {"method": "Calculated by the harmonic theory of Allen and Feldman, in r²SCAN+rVV10 without spin, by our plane-wave PAW DFT code. That relaxed the cell's atoms again at its volume, to 0.003 eV/Å, and found its force constants by perturbation theory, at 500 eV and Γ. They were interpolated to 4×4×4 wavevectors, with the long-ranged forces of the Born charges. A mode's diffusivity sums its couplings to the others by the heat flux, and we gave that sum's delta function a Gaussian's standard deviation of 1.1 meV, which is four spacings of the lower half of the modes. The modes have Bose–Einstein statistics, and the structure is frozen at every temperature. Anharmonicity, the long free paths of sound waves, any electrons' heat and a film's interfaces are left out.", "known_error": "It usually reads low, and it failed its check on films. For about 55 bulk oxide glasses at room temperature, it gave a median 0.8 of the measured value, and 0.65 to 1.1 for eight in ten. About a quarter of those were measured as diffusivities, which we multiplied by our own heat capacities. For 19 oxide and nitride films the median was 0.8 too, but that range was 0.5 to 1.6, and it predicted the changes between one laboratory's films no better than assuming none. In–Zn and In–Ga–Zn oxides read 0.45 to 0.75, and no oxide of Hf or Zr could be checked. Other temperatures are nearly unchecked, and the cold values can be much lower still, as Si₃N₄'s was at 100 K.", "cautions": ["Some of these results are doubtful; see the notes after them."], "at_300_k_w_per_m_k": 0.927, "along_x_y_and_z_at_300_k_w_per_m_k": [0.936, 0.871, 0.976], "by_temperature_w_per_m_k": {"100 K": 0.451, "150 K": 0.629, "200 K": 0.763, "250 K": 0.859, "300 K": 0.927, "400 K": 1.01, "500 K": 1.06, "600 K": 1.09}, "notes_on_the_results": {"cautions": ["In this cell, the Bragg reflections are near or over our limit for a glass, so there may be some crystalline order.", "In this cell, some interpolated modes away from Γ are imaginary, and are left out."]}}, "dielectric_response": {"method": "Perturbation theory in r²SCAN+rVV10 by our DFT code, on a shifted 2×2×2 mesh, with the ions' part from the harmonic modes at Γ. One soft mode can dominate that part in a cell.", "known_error": "These weren't themselves checked against measurements. In 356 oxide cells both constants were a median 2% above those of a method in VASP, whose static constant erred by about 25% against measured oxides. That one was 1.6 to 1.8 times too high for five of nine films with much La or Zr, and only 0.4 to 0.6 of the four highest measured constants, those of Nb₂O₅, SrTa₂O₆, LaLuO₃ and a bismuth borate.", "electronic_dielectric_constant": 5.72, "static_dielectric_constant": 28.5, "mean_born_charges_e": {"Hf": 5.07, "N": -3.33, "O": -2.71, "Zr": 5.05}}, "notes_on_the_results": {"remarks": ["3 of the 6 melts showed Bragg peaks at first, and ended amorphous only when cooled again, faster."]}, "run_times": ["r²SCAN+rVV10 relaxation, perturbation theory with a field and Allen–Feldman sums in our DFT code (102 atoms): 878 s on 16 vCPUs (AMD EPYC)."]}